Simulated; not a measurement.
{"formula": "Y2Au3Al4Si", "space_group": "P-4m2", "property": "orbital make-up of the electronic states", "method": {"name": "r²SCAN, with Löwdin's projections of the states", "program": "our DFT code", "known_error": "In our tests on 61 crystals, our DFT code and VASP agreed within 0.05 eV on a centre and 1 point on a share nine times in ten, but another choice of orbitals often changes a share by 10 to 60% of itself, and typically moves a centre by 0.1 eV, or by 0.3 for an early metal's d and 0.7 for a metal's p."}, "notes": ["Our DFT code projects the states on free atoms' orbitals, made orthogonal by Löwdin's method, and our own script averages over energy, so counts and shares are approximate.", "A shell's centre is the mean energy of the middle 80% of its filled states, over all its element's atoms, and its marks are the means around their 10% and 90% points. Its count includes its share of the bonds, so a formally empty shell has one too.", "Energies are from the Fermi level, and states are counted down to −12 eV, or −17 for Y 4d, Al 3p and Si 3p. A shell may have gaps between its marks, so its centre is a mean and needn't be a level. Weight in a distant band can pull a mark far out, and the centre too.", "Densities of states are of both spins, and are converged to about 5%, except beside narrow peaks and in dips. Those at the Fermi level are averaged over about 0.1 eV, so beside a steep edge they take in its tail.", "The rest of the states lies in shells that aren't named, such as most elements' outer s, or in no orbital, as between the atoms. Most metals' empty p shells aren't projected on, so their neighbours' counts and shares take in part of that weight.", "The d shell of Y is wide enough to take in part of the neighbours' states, so its weight in the filled states and at the Fermi level can be too high.", "These states are calculated without spin–orbit coupling, which would split Au 5d."], "structure": {"cell": {"a": 4.235, "c": 10.655}, "sites": [["Y", "2g", 0, 0.5, 0.2451], ["Au", "1a", 0, 0, 0], ["Au", "2g", 0, 0.5, 0.6367], ["Al", "1c", 0.5, 0.5, 0.5], ["Al", "1d", 0, 0, 0.5], ["Al", "2g", 0, 0.5, 0.8648], ["Si", "1b", 0.5, 0.5, 0]], "relaxed_in": "r²SCAN", "starting_structure": "a calculated one from the Alexandria database"}, "values": {"filled_shells": {"Y 4d": {"electrons_per_atom": 2.1, "centre_eV": -2.42, "lower_mark_eV": -6.9, "upper_mark_eV": -0.3}, "Au 5d": {"electrons_per_atom": 9.5, "centre_eV": -5.87, "lower_mark_eV": -6.8, "upper_mark_eV": -4.5}, "Al 3p": {"electrons_per_atom": 2.4, "centre_eV": -3.7, "lower_mark_eV": -8.0, "upper_mark_eV": -0.7}, "Si 3p": {"electrons_per_atom": 3.0, "centre_eV": -4.09, "lower_mark_eV": -7.8, "upper_mark_eV": -1.2}}, "states_at_the_fermi_level_per_eV_per_atom": 0.34, "mean_states_per_eV_per_atom_in_ranges_from_the_fermi_level": {"−1.5 to 0 eV": 0.43, "−0.3 to 0 eV": 0.3, "0 to 0.3 eV": 0.34, "0 to 1.5 eV": 0.28}, "shares_at_the_fermi_level_percent": {"Y 4d": 38, "Al 3p": 29, "Au 5d": 7, "Si 3p": 6, "the rest": 20}, "states_at_the_fermi_level_per_eV_per_atom_of_its_element": {"Y 4d": 0.63, "Au 5d": 0.074, "Al 3p": 0.25, "Si 3p": 0.19}}, "ground_state": {"method": "r²SCAN", "program": "our DFT code", "energy_above_hull_meV_per_atom": 56, "magnetic_order": "none"}, "notes_on_the_results": {"notes": ["Within 1.5 eV of the Fermi level the density of states, per eV and atom and averaged over about 0.1 eV, is highest (0.50) at −0.80 eV. Within 1.5 eV of the Fermi level it is lowest (0.13) at +1.00 eV."]}, "run_times": {"this_property": ["Our DFT code, r²SCAN single point with density of states (10 atoms, 324 k-points, 1,792-point k-mesh for the density of states): 28 s on 16 vCPUs (AMD EPYC)."]}}